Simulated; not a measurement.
{"series": "A radical breaks one of a surface atom's bonds (the surface: Ge(100)-(2×1), with one Cl on each dimer atom; the site: 1; the bond: to *Ge (a back bond); the atom's end groups: Cl₃; the atom's bonds to the solid: 1; the atom that the radical attacks: the reacting one; the earlier steps: 2 × Cl₂)", "what_changes": "the etchant", "about": "These values are gathered from the members' own records, and the series may have further members that aren't given here. A pair of members is compared in the methods that have both. The methods disagree on it if two put it in opposite orders, each by more than any stated margin, and it's otherwise too close to tell if one is within that margin. Signs are counted likewise. A percentage is null where the mean size is within the margin. Agreement between methods doesn't show that they're right.", "quantities": [{"quantity": "the barrier from the lowest earlier minimum on the surface to the saddle, in eV", "methods_and_checks": ["Plane-wave PAW DFT on slabs in the DFT code, with no zero-point terms. A learned potential proposed the structures, r²SCAN+rVV10 converged them, and any other method is a single point on those. For five abstractions of H from silanes and germane by H or Br atoms in the gas, whose measured activation energies are 0.03 to 0.22 eV, r²SCAN+rVV10 and HSE06-D3(BJ) gave no barrier, and CCSD(T) on r²SCAN+rVV10's paths was 67% too low, so all missed our mark. The highest step of one atom's removal didn't predict the measured activation energies of eight whole etches of Si and SiO₂, and missed our mark. Three of those, all by halogens or their atoms, had a stage for which no path to a stable product was found, and the other five were off by 0.8 eV on average (about 80%). RPBE has no dispersion term, so can put a state that dispersion binds, as it does a large adsorbed molecule, far too high. The methods' agreement is therefore also counted without it. A value “on a cluster” is a hybrid's on the slab, corrected to the named method on a cluster that is cut from it, and so isn't independent of that hybrid's."], "members": [{"member": "Br", "note": "Its own record lists a doubt. Earlier steps left its group in a pit, and the value includes the relief of any strain there. Its layer is crowded, and the value includes that strain or its relief. Its path was found by leading the etchant in along one line, and a free one may react elsewhere first.", "r²SCAN+rVV10": 0.45, "HSE06-D3(BJ)": 0.56, "rev-vdW-DF2": 0.3, "RPBE": 0.5, "ωB97M-V on a cluster": 0.62}, {"member": "Cl", "note": "Its own record lists a doubt. Earlier steps left its group in a pit, and the value includes the relief of any strain there. Its layer is crowded, and the value includes that strain or its relief.", "r²SCAN+rVV10": 0.31, "HSE06-D3(BJ)": 0.42, "rev-vdW-DF2": 0.21, "RPBE": 0.39, "ωB97M-V on a cluster": 0.51}, {"member": "F", "note": "A path with no barrier was found. Earlier steps left its group in a pit, and the value includes the relief of any strain there. Its layer is crowded, and the value includes that strain or its relief."}, {"member": "H", "note": "Its own record lists a doubt. Earlier steps left its group in a pit, and the value includes the relief of any strain there. Its layer is crowded, and the value includes that strain or its relief.", "r²SCAN+rVV10": 0.23, "CCSD(T) on a cluster": 0.46, "HSE06-D3(BJ)": 0.32, "rev-vdW-DF2": 0.16, "RPBE": 0.33, "ωB97M-V on a cluster": 0.42}], "agreement": {"margin": 0.03, "all methods but RPBE and ωB97M-V on a cluster and CCSD(T) on a cluster": {"on_each_member's_sign": {"agree": 3, "disagree": 0}, "on_each_pair's_order": {"agree": 3, "disagree": 0}}, "all methods": {"on_each_member's_sign": {"agree": 3, "disagree": 0}, "on_each_pair's_order": {"agree": 3, "disagree": 0}}, "HSE06-D3(BJ) against r²SCAN+rVV10": {"on_each_member's_sign": {"agree": 3, "disagree": 0}, "on_each_pair's_order": {"agree": 3, "disagree": 0}, "mean_difference": 0.103, "mean_absolute_difference_as_percent_of_the_mean_size": 31.3, "mean_absolute_difference_in_changes_between_members_as_percent_of_their_mean_size": 9.1}, "rev-vdW-DF2 against r²SCAN+rVV10": {"on_each_member's_sign": {"agree": 3, "disagree": 0}, "on_each_pair's_order": {"agree": 3, "disagree": 0}, "mean_difference": -0.107, "mean_absolute_difference_as_percent_of_the_mean_size": 32.3, "mean_absolute_difference_in_changes_between_members_as_percent_of_their_mean_size": 36.4}, "RPBE against r²SCAN+rVV10": {"on_each_member's_sign": {"agree": 3, "disagree": 0}, "on_each_pair's_order": {"agree": 3, "disagree": 0}, "mean_difference": 0.0767, "mean_absolute_difference_as_percent_of_the_mean_size": 23.2, "mean_absolute_difference_in_changes_between_members_as_percent_of_their_mean_size": 22.7}, "ωB97M-V on a cluster against r²SCAN+rVV10": {"on_each_member's_sign": {"agree": 3, "disagree": 0}, "on_each_pair's_order": {"agree": 3, "disagree": 0}, "mean_difference": 0.187, "mean_absolute_difference_as_percent_of_the_mean_size": 56.6, "mean_absolute_difference_in_changes_between_members_as_percent_of_their_mean_size": 13.6}}}, {"quantity": "the largest rise on the whole way from the reactants to the products, any desorption included, in eV", "methods_and_checks": ["Plane-wave PAW DFT on slabs in the DFT code, with no zero-point terms. A learned potential proposed the structures, r²SCAN+rVV10 converged them, and any other method is a single point on those. For five abstractions of H from silanes and germane by H or Br atoms in the gas, whose measured activation energies are 0.03 to 0.22 eV, r²SCAN+rVV10 and HSE06-D3(BJ) gave no barrier, and CCSD(T) on r²SCAN+rVV10's paths was 67% too low, so all missed our mark. The highest step of one atom's removal didn't predict the measured activation energies of eight whole etches of Si and SiO₂, and missed our mark. Three of those, all by halogens or their atoms, had a stage for which no path to a stable product was found, and the other five were off by 0.8 eV on average (about 80%). RPBE has no dispersion term, so can put a state that dispersion binds, as it does a large adsorbed molecule, far too high. The methods' agreement is therefore also counted without it. A value “on a cluster” is a hybrid's on the slab, corrected to the named method on a cluster that is cut from it, and so isn't independent of that hybrid's."], "members": [{"member": "Br", "note": "Its own record lists a doubt. Earlier steps left its group in a pit, and the value includes the relief of any strain there. Its layer is crowded, and the value includes that strain or its relief. Its path was found by leading the etchant in along one line, and a free one may react elsewhere first.", "r²SCAN+rVV10": 0.45, "HSE06-D3(BJ)": 0.56, "rev-vdW-DF2": 0.3, "RPBE": 0.5, "ωB97M-V on a cluster": 0.62}, {"member": "Cl", "note": "Its own record lists a doubt. Earlier steps left its group in a pit, and the value includes the relief of any strain there. Its layer is crowded, and the value includes that strain or its relief.", "r²SCAN+rVV10": 0.34, "HSE06-D3(BJ)": 0.43, "rev-vdW-DF2": 0.32, "RPBE": 0.39}, {"member": "F", "note": "No saddle was found. Its own record lists a doubt. Earlier steps left its group in a pit, and the value includes the relief of any strain there. Its layer is crowded, and the value includes that strain or its relief.", "r²SCAN+rVV10": 0.33, "HSE06-D3(BJ)": 0.41, "rev-vdW-DF2": 0.3, "RPBE": 0.0}, {"member": "H", "note": "Its own record lists a doubt. Earlier steps left its group in a pit, and the value includes the relief of any strain there. Its layer is crowded, and the value includes that strain or its relief.", "r²SCAN+rVV10": 0.32, "HSE06-D3(BJ)": 0.41, "rev-vdW-DF2": 0.31, "RPBE": 0.41}], "agreement": {"margin": 0.03, "all methods but RPBE and ωB97M-V on a cluster": {"on_each_member's_sign": {"agree": 4, "disagree": 0}, "on_each_pair's_order": {"agree": 0, "disagree": 0, "too_close_to_tell": 6}}, "all methods": {"on_each_member's_sign": {"agree": 3, "disagree": 0, "too_close_to_tell": 1}, "on_each_pair's_order": {"agree": 0, "disagree": 0, "too_close_to_tell": 6}}, "HSE06-D3(BJ) against r²SCAN+rVV10": {"on_each_member's_sign": {"agree": 4, "disagree": 0}, "on_each_pair's_order": {"agree": 3, "disagree": 0, "too_close_to_tell": 3}, "mean_difference": 0.0925, "mean_absolute_difference_as_percent_of_the_mean_size": 25.7, "mean_absolute_difference_in_changes_between_members_as_percent_of_their_mean_size": 22.5}, "rev-vdW-DF2 against r²SCAN+rVV10": {"on_each_member's_sign": {"agree": 4, "disagree": 0}, "on_each_pair's_order": {"agree": 0, "disagree": 0, "too_close_to_tell": 6}, "mean_difference": -0.0525, "mean_absolute_difference_as_percent_of_the_mean_size": 14.6, "mean_absolute_difference_in_changes_between_members_as_percent_of_their_mean_size": 107.5}, "RPBE against r²SCAN+rVV10": {"on_each_member's_sign": {"agree": 3, "disagree": 0, "too_close_to_tell": 1}, "on_each_pair's_order": {"agree": 3, "disagree": 0, "too_close_to_tell": 3}, "mean_difference": -0.035, "mean_absolute_difference_as_percent_of_the_mean_size": 36.1, "mean_absolute_difference_in_changes_between_members_as_percent_of_their_mean_size": 315.0}}}, {"quantity": "the saddle's energy from the gas, in eV", "methods_and_checks": ["Plane-wave PAW DFT on slabs in the DFT code, with no zero-point terms. A learned potential proposed the structures, r²SCAN+rVV10 converged them, and any other method is a single point on those. For five abstractions of H from silanes and germane by H or Br atoms in the gas, whose measured activation energies are 0.03 to 0.22 eV, r²SCAN+rVV10 and HSE06-D3(BJ) gave no barrier, and CCSD(T) on r²SCAN+rVV10's paths was 67% too low, so all missed our mark. The highest step of one atom's removal didn't predict the measured activation energies of eight whole etches of Si and SiO₂, and missed our mark. Three of those, all by halogens or their atoms, had a stage for which no path to a stable product was found, and the other five were off by 0.8 eV on average (about 80%). RPBE has no dispersion term, so can put a state that dispersion binds, as it does a large adsorbed molecule, far too high. The methods' agreement is therefore also counted without it. A value “on a cluster” is a hybrid's on the slab, corrected to the named method on a cluster that is cut from it, and so isn't independent of that hybrid's."], "members": [{"member": "Br", "note": "Its own record lists a doubt. Earlier steps left its group in a pit, and the value includes the relief of any strain there. Its layer is crowded, and the value includes that strain or its relief. Its path was found by leading the etchant in along one line, and a free one may react elsewhere first.", "r²SCAN+rVV10": 0.14, "HSE06-D3(BJ)": 0.29, "rev-vdW-DF2": -0.06, "RPBE": 0.48, "ωB97M-V on a cluster": 0.43}, {"member": "Cl", "note": "Its own record lists a doubt. Earlier steps left its group in a pit, and the value includes the relief of any strain there. Its layer is crowded, and the value includes that strain or its relief.", "r²SCAN+rVV10": -0.02, "HSE06-D3(BJ)": 0.16, "rev-vdW-DF2": -0.23, "RPBE": 0.28, "ωB97M-V on a cluster": 0.27}, {"member": "F", "note": "A path with no barrier was found. Earlier steps left its group in a pit, and the value includes the relief of any strain there. Its layer is crowded, and the value includes that strain or its relief."}, {"member": "H", "note": "Its own record lists a doubt. Earlier steps left its group in a pit, and the value includes the relief of any strain there. Its layer is crowded, and the value includes that strain or its relief.", "r²SCAN+rVV10": 0.17, "CCSD(T) on a cluster": 0.44, "HSE06-D3(BJ)": 0.3, "rev-vdW-DF2": 0.1, "RPBE": 0.41, "ωB97M-V on a cluster": 0.45}], "agreement": {"margin": 0.03, "all methods but RPBE and ωB97M-V on a cluster and CCSD(T) on a cluster": {"on_each_member's_sign": {"agree": 1, "disagree": 2}, "on_each_pair's_order": {"agree": 2, "disagree": 0, "too_close_to_tell": 1}}, "all methods": {"on_each_member's_sign": {"agree": 1, "disagree": 2}, "on_each_pair's_order": {"agree": 2, "disagree": 1}}, "HSE06-D3(BJ) against r²SCAN+rVV10": {"on_each_member's_sign": {"agree": 2, "disagree": 0, "too_close_to_tell": 1}, "on_each_pair's_order": {"agree": 2, "disagree": 0, "too_close_to_tell": 1}, "mean_difference": 0.153, "mean_absolute_difference_as_percent_of_the_mean_size": 139.4, "mean_absolute_difference_in_changes_between_members_as_percent_of_their_mean_size": 26.3}, "rev-vdW-DF2 against r²SCAN+rVV10": {"on_each_member's_sign": {"agree": 1, "disagree": 1, "too_close_to_tell": 1}, "on_each_pair's_order": {"agree": 2, "disagree": 0, "too_close_to_tell": 1}, "mean_difference": -0.16, "mean_absolute_difference_as_percent_of_the_mean_size": 145.5, "mean_absolute_difference_in_changes_between_members_as_percent_of_their_mean_size": 73.7}, "RPBE against r²SCAN+rVV10": {"on_each_member's_sign": {"agree": 2, "disagree": 0, "too_close_to_tell": 1}, "on_each_pair's_order": {"agree": 2, "disagree": 0, "too_close_to_tell": 1}, "mean_difference": 0.293, "mean_absolute_difference_as_percent_of_the_mean_size": 266.7, "mean_absolute_difference_in_changes_between_members_as_percent_of_their_mean_size": 52.6}, "ωB97M-V on a cluster against r²SCAN+rVV10": {"on_each_member's_sign": {"agree": 2, "disagree": 0, "too_close_to_tell": 1}, "on_each_pair's_order": {"agree": 2, "disagree": 0, "too_close_to_tell": 1}, "mean_difference": 0.287, "mean_absolute_difference_as_percent_of_the_mean_size": 260.6, "mean_absolute_difference_in_changes_between_members_as_percent_of_their_mean_size": 5.3}}}, {"quantity": "the adsorption energy, in eV", "methods_and_checks": ["Plane-wave PAW DFT on slabs in the DFT code, with no zero-point terms. A learned potential proposed the structures, r²SCAN+rVV10 converged them, and any other method is a single point on those. For five abstractions of H from silanes and germane by H or Br atoms in the gas, whose measured activation energies are 0.03 to 0.22 eV, r²SCAN+rVV10 and HSE06-D3(BJ) gave no barrier, and CCSD(T) on r²SCAN+rVV10's paths was 67% too low, so all missed our mark. The highest step of one atom's removal didn't predict the measured activation energies of eight whole etches of Si and SiO₂, and missed our mark. Three of those, all by halogens or their atoms, had a stage for which no path to a stable product was found, and the other five were off by 0.8 eV on average (about 80%). RPBE has no dispersion term, so can put a state that dispersion binds, as it does a large adsorbed molecule, far too high. The methods' agreement is therefore also counted without it. A value “on a cluster” is a hybrid's on the slab, corrected to the named method on a cluster that is cut from it, and so isn't independent of that hybrid's."], "members": [{"member": "Br", "note": "Its own record lists a doubt. Earlier steps left its group in a pit, and the value includes the relief of any strain there. Its layer is crowded, and the value includes that strain or its relief.", "r²SCAN+rVV10": -0.31, "HSE06-D3(BJ)": -0.28, "rev-vdW-DF2": -0.36, "RPBE": -0.02, "ωB97M-V on a cluster": -0.19}, {"member": "Cl", "note": "Its own record lists a doubt. Earlier steps left its group in a pit, and the value includes the relief of any strain there. Its layer is crowded, and the value includes that strain or its relief.", "r²SCAN+rVV10": -0.33, "HSE06-D3(BJ)": -0.26, "rev-vdW-DF2": -0.44, "RPBE": -0.11, "ωB97M-V on a cluster": -0.24}, {"member": "F", "note": "Its own record lists a doubt. Earlier steps left its group in a pit, and the value includes the relief of any strain there. Its layer is crowded, and the value includes that strain or its relief.", "r²SCAN+rVV10": -0.62, "CCSD(T) on a cluster": -0.1, "HSE06-D3(BJ)": -0.39, "rev-vdW-DF2": -0.92, "RPBE": -0.58, "ωB97M-V on a cluster": -0.33}, {"member": "H", "note": "Its own record lists a doubt. Earlier steps left its group in a pit, and the value includes the relief of any strain there. Its layer is crowded, and the value includes that strain or its relief.", "r²SCAN+rVV10": -0.06, "CCSD(T) on a cluster": -0.01, "HSE06-D3(BJ)": -0.02, "rev-vdW-DF2": -0.06, "RPBE": 0.08, "ωB97M-V on a cluster": 0.03}], "agreement": {"margin": 0.03, "all methods but RPBE and ωB97M-V on a cluster and CCSD(T) on a cluster": {"on_each_member's_sign": {"agree": 3, "disagree": 0, "too_close_to_tell": 1}, "on_each_pair's_order": {"agree": 5, "disagree": 0, "too_close_to_tell": 1}}, "all methods": {"on_each_member's_sign": {"agree": 2, "disagree": 1, "too_close_to_tell": 1}, "on_each_pair's_order": {"agree": 5, "disagree": 0, "too_close_to_tell": 1}}, "HSE06-D3(BJ) against r²SCAN+rVV10": {"on_each_member's_sign": {"agree": 3, "disagree": 0, "too_close_to_tell": 1}, "on_each_pair's_order": {"agree": 5, "disagree": 0, "too_close_to_tell": 1}, "mean_difference": 0.0925, "mean_absolute_difference_as_percent_of_the_mean_size": 28.0, "mean_absolute_difference_in_changes_between_members_as_percent_of_their_mean_size": 37.1}, "rev-vdW-DF2 against r²SCAN+rVV10": {"on_each_member's_sign": {"agree": 4, "disagree": 0}, "on_each_pair's_order": {"agree": 5, "disagree": 0, "too_close_to_tell": 1}, "mean_difference": -0.115, "mean_absolute_difference_as_percent_of_the_mean_size": 34.8, "mean_absolute_difference_in_changes_between_members_as_percent_of_their_mean_size": 56.5}, "RPBE against r²SCAN+rVV10": {"on_each_member's_sign": {"agree": 2, "disagree": 1, "too_close_to_tell": 1}, "on_each_pair's_order": {"agree": 5, "disagree": 0, "too_close_to_tell": 1}, "mean_difference": 0.173, "mean_absolute_difference_as_percent_of_the_mean_size": 52.3, "mean_absolute_difference_in_changes_between_members_as_percent_of_their_mean_size": 48.8}, "ωB97M-V on a cluster against r²SCAN+rVV10": {"on_each_member's_sign": {"agree": 3, "disagree": 0, "too_close_to_tell": 1}, "on_each_pair's_order": {"agree": 5, "disagree": 0, "too_close_to_tell": 1}, "mean_difference": 0.147, "mean_absolute_difference_as_percent_of_the_mean_size": 44.7, "mean_absolute_difference_in_changes_between_members_as_percent_of_their_mean_size": 37.1}, "CCSD(T) on a cluster against r²SCAN+rVV10": {"on_each_member's_sign": {"agree": 1, "disagree": 0, "too_close_to_tell": 1}, "on_each_pair's_order": {"agree": 1, "disagree": 0}, "mean_difference": 0.285, "mean_absolute_difference_as_percent_of_the_mean_size": 83.8, "mean_absolute_difference_in_changes_between_members_as_percent_of_their_mean_size": 83.9}}}, {"quantity": "the reaction energy, in eV", "methods_and_checks": ["Plane-wave PAW DFT on slabs in the DFT code, with no zero-point terms. A learned potential proposed the structures, r²SCAN+rVV10 converged them, and any other method is a single point on those. For five abstractions of H from silanes and germane by H or Br atoms in the gas, whose measured activation energies are 0.03 to 0.22 eV, r²SCAN+rVV10 and HSE06-D3(BJ) gave no barrier, and CCSD(T) on r²SCAN+rVV10's paths was 67% too low, so all missed our mark. The highest step of one atom's removal didn't predict the measured activation energies of eight whole etches of Si and SiO₂, and missed our mark. Three of those, all by halogens or their atoms, had a stage for which no path to a stable product was found, and the other five were off by 0.8 eV on average (about 80%). RPBE has no dispersion term, so can put a state that dispersion binds, as it does a large adsorbed molecule, far too high. The methods' agreement is therefore also counted without it. A value “on a cluster” is a hybrid's on the slab, corrected to the named method on a cluster that is cut from it, and so isn't independent of that hybrid's."], "members": [{"member": "Br", "note": "Its own record lists a doubt. Earlier steps left its group in a pit, and the value includes the relief of any strain there. Its layer is crowded, and the value includes that strain or its relief.", "r²SCAN+rVV10": -2.71, "HSE06-D3(BJ)": -2.56, "rev-vdW-DF2": -2.66, "RPBE": -4.25}, {"member": "Cl", "note": "Its own record lists a doubt. Earlier steps left its group in a pit, and the value includes the relief of any strain there. Its layer is crowded, and the value includes that strain or its relief.", "r²SCAN+rVV10": -3.18, "HSE06-D3(BJ)": -3.04, "rev-vdW-DF2": -3.14, "RPBE": -4.74}, {"member": "F", "note": "Its own record lists a doubt. Earlier steps left its group in a pit, and the value includes the relief of any strain there. Its layer is crowded, and the value includes that strain or its relief.", "r²SCAN+rVV10": -4.51, "HSE06-D3(BJ)": -4.26, "rev-vdW-DF2": -4.63, "RPBE": -6.12}, {"member": "H", "note": "Its own record lists a doubt. Earlier steps left its group in a pit, and the value includes the relief of any strain there. Its layer is crowded, and the value includes that strain or its relief.", "r²SCAN+rVV10": -2.79, "HSE06-D3(BJ)": -2.65, "rev-vdW-DF2": -2.86, "RPBE": -4.51}], "agreement": {"margin": 0.03, "all methods but RPBE": {"on_each_member's_sign": {"agree": 4, "disagree": 0}, "on_each_pair's_order": {"agree": 6, "disagree": 0}}, "all methods": {"on_each_member's_sign": {"agree": 4, "disagree": 0}, "on_each_pair's_order": {"agree": 6, "disagree": 0}}, "HSE06-D3(BJ) against r²SCAN+rVV10": {"on_each_member's_sign": {"agree": 4, "disagree": 0}, "on_each_pair's_order": {"agree": 6, "disagree": 0}, "mean_difference": 0.17, "mean_absolute_difference_as_percent_of_the_mean_size": 5.2, "mean_absolute_difference_in_changes_between_members_as_percent_of_their_mean_size": 5.9}, "rev-vdW-DF2 against r²SCAN+rVV10": {"on_each_member's_sign": {"agree": 4, "disagree": 0}, "on_each_pair's_order": {"agree": 6, "disagree": 0}, "mean_difference": -0.025, "mean_absolute_difference_as_percent_of_the_mean_size": 2.1, "mean_absolute_difference_in_changes_between_members_as_percent_of_their_mean_size": 10.7}, "RPBE against r²SCAN+rVV10": {"on_each_member's_sign": {"agree": 4, "disagree": 0}, "on_each_pair's_order": {"agree": 6, "disagree": 0}, "mean_difference": -1.61, "mean_absolute_difference_as_percent_of_the_mean_size": 48.7, "mean_absolute_difference_in_changes_between_members_as_percent_of_their_mean_size": 10.2}}}]}